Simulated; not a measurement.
{"formula": "Ge2TeSe", "space_group": "Pm", "property": "vacancy", "of": {"defect": "Se vacancy", "charge": 0}, "method": {"name": "r²SCAN+rVV10 supercell, relaxed in a fixed cell", "program": "dft", "known_error": "In 25 pure metals the vacancy's energy was 0.3 eV from the measured one on average and up to 1.1 eV off; no alloy or metallic compound was checked, and of magnetic compounds only two oxides, whose O vacancies were 0.3 and 0.9 eV too high."}, "notes": ["The values leave out spin–orbit coupling."], "caution": "The crystal's structure or ground state is in some doubt; see the notes after the results.", "structure": {"cell": {"a": 4.276, "b": 4.045, "c": 5.91, "beta": 94.32}, "sites": [["Ge", "1a", 0, 0, 0], ["Ge", "1b", 0.4645, 0.5, 0.4688], ["Te", "1a", 0.9223, 0, 0.5162], ["Se", "1b", 0.3965, 0.5, 0.03]], "relaxed_in": "r²SCAN+rVV10", "starting_structure": "an ordered model of a disordered alloy, made by putting other elements into a structure from the Materials Project or the Crystallography Open Database and relaxing it with the learned potential PET-OMat"}, "values": {"formation_energy_with_its_atom_put_in_its_element_eV": null, "element_as": null, "change_of_net_moment_muB": null}, "ground_state": {"method": "r²SCAN+rVV10", "program": "dft", "energy_above_hull_meV_per_atom": 58, "magnetic_order": "none"}, "notes_on_the_results": {"notes": ["Its energy isn't settled. Of the 41 atoms over 5.1 Å away, it moves 1 by more than the 0.5 Å that is allowed. The largest such move is Ge's 0.58 Å, so the supercell may be too small for it, or the crystal unstable. In a supercell of 64 atoms that repeats every 11.8 Å, the calculation gave 2.39 eV for the vacancy, against trigonal Se (space group P3_121). Relaxed again without the vacancy, the supercell stays 0.08 eV above the undistorted crystal, so the vacancy is set against the undistorted one, with only 0.05 eV taken off for that. A lone vacancy's energy in this crystal may be very different, so nothing here counts as a value. A learned potential (PET-OMat) gave DFT its first guess.", "The remaining notes are on the crystal's structure and ground state.", "The ground state's bands, in r²SCAN+rVV10, touch or overlap only slightly, and that functional can close a real gap."]}, "run_times": {"this_property": ["The learned potential PET-OMat, relaxations of a supercell with a vacancy (63 atoms, 1 defect position): 43 s on 16 vCPUs (Intel Xeon).", "r²SCAN+rVV10 relaxation in a fixed cell, 4 runs (8 k-points): from 82 s (64 atoms, 6 steps) to 3.0 min (63 atoms, 13 steps) on 16 vCPUs (AMD EPYC), summing to 8.2 min.", "r²SCAN+rVV10 single point, 9 runs: from 31 s (63 atoms, 8 k-points) to 1.9 min (63 atoms, 32 k-points) on 16 vCPUs (AMD EPYC), summing to 13 min.", "r²SCAN+rVV10 single point, 2 runs (4 atoms): 8 s (128 k-points) and 15 s (512 k-points) on 4 vCPUs (AMD EPYC).", "Together these used 5.8 vCPU-hours.", "Its runs, timed or not, include those on the perfect crystal, but not any shared ones behind its element's energy."]}}